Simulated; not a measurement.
{"formula": "Ti6Sn2Sb", "space_group": "P-62m", "property": "relaxed structure and formation energy", "method": {"name": "r²SCAN", "program": "dft", "known_error": "On alloys and other crystals with few anions or none in our tests, it missed measured formation enthalpies by 0.05 eV per atom and volumes by 1.5% on average. Its competing phases and elements may have used any of our builds. Put on one zero, their energies agreed within 0.13 meV per atom in nine of ten, but about one magnetic run in fifty ended in another state."}, "notes": ["A learned potential took the relaxation's first steps, and DFT finished it. No distortion of lower symmetry was looked for, except any that an order of spins or orbitals brings, so the crystal may be unstable against one.", "The values with spin–orbit coupling rest on a further run, with no atom moved. All the others leave it out.", "The hull is built from a list of measured and predicted phases of these elements, in the same method. Most of those were relaxed by a learned potential and then loosely by DFT, which in a few left the potential's cell as it was.", "In our tests the cohesive energies of 22 transition metals missed by 0.4 eV per atom on average, and a compound carries its elements' errors in proportion.", "The states at the Fermi level are averaged over about 0.1 eV.", "A label such as Ti1 counts that element's sites, in the structure's order.", "The formation energy is relative to ω-Ti (lower in r²SCAN than its usual form), grey Sn and rhombohedral Sb.", "Our list of phases has no other structure of this formula, so none was compared.", "r²SCAN puts grey tin, the reference for Sn, about 0.1 eV per atom too far below white tin, the metal (against the real difference in Mehl et al., arXiv:2010.07168). So a metal's formation energy can be about 0.1 eV too high for each Sn atom, as our fit to measured intermetallics also finds, with a wide scatter. That changes its energy above the hull only where elemental Sn is a competing phase."], "structure": {"cell": {"a": 7.312, "c": 3.69}, "sites": [["Ti", "3f", 0.2623, 0, 0], ["Ti", "3g", 0.6016, 0, 0.5], ["Sn", "2c", "1/3", "2/3", 0], ["Sb", "1b", 0, 0, 0.5]], "relaxed_in": "r²SCAN", "before_relaxation": {"source": "a calculated one from the Alexandria database", "space_group": "P-62m", "cell": {"a": 7.359, "c": 3.669}, "sites": [["Ti", "3f", 0.2633, 0, 0], ["Ti", "3g", 0.6039, 0, 0.5], ["Sn", "2c", "1/3", "2/3", 0], ["Sb", "1b", 0, 0, 0.5]]}}, "values": {"formation_energy_eV_per_atom": -0.372, "energy_above_hull_meV_per_atom": 66, "cohesive_energy_eV_per_atom": 4.5, "band_gap_eV": 0.0, "states_at_fermi_level_per_eV_per_atom": 0.47, "unenhanced_sommerfeld_coefficient_mJ_per_K2_per_mol_of_atoms": 1.11, "density_g_per_cm3": 6.28, "volume_Å3_per_atom": 18.98, "magnetic_order": "none", "formation_energy_with_spin_orbit_eV_per_atom": -0.373, "band_gap_with_spin_orbit_eV": 0.0, "states_at_fermi_level_with_spin_orbit_per_eV_per_atom": 0.47, "dimensions_of_bonding": 3, "is_polar": false, "nearest_neighbours_Å": {"Ti–Sb": 2.66, "Ti–Sn": 2.73}, "neighbours": {"Ti1": "2 Sb at 2.66 Å, 2 Sn at 2.73 Å and 8 Ti (2 at 3.09, 4 at 3.16 and 2 at 3.32 Å)", "Ti2": "4 Sn at 2.90 Å, 1 Sb at 2.91 Å and 6 Ti (2 at 3.09 and 4 at 3.16 Å)", "Sn": "9 Ti (3 at 2.73 and 6 at 2.90 Å)", "Sb": "9 Ti (6 at 2.66 and 3 at 2.91 Å) [tricapped trigonal prism]"}, "shortest_distances_of_other_pairs_Å": {"Sn–Sn": 3.69, "Sb–Sb": 3.69}, "lowest_mixture_of_other_formulas": [{"formula": "Ti2Sn", "space_group": "P6_3/mmc", "share_of_atoms": 0.667, "formation_energy_eV_per_atom": -0.382, "structure_is_from": "the Materials Project"}, {"formula": "Ti2Sb", "space_group": "Cmce", "share_of_atoms": 0.333, "formation_energy_eV_per_atom": -0.551, "structure_is_from": "our own calculations"}], "energy_above_that_mixture_meV_per_atom": 66}, "notes_on_the_results": {"notes": ["No lower state came from starting with parallel or opposed spins. The first, coarse run had moments, which died in the relaxation."]}, "run_times": {"relaxation_and_ground_state": ["The learned potential PET-MAD, first guess at the structure, which DFT may not use (9 atoms): 15 s on 4 vCPUs (AMD EPYC).", "r²SCAN single point, 9 runs: from 11 s (9 atoms, 250 k-points, light settings) to 58 s (9 atoms, 250 k-points, spin-polarised, light settings) on 4 vCPUs (AMD EPYC), summing to 3.6 min.", "r²SCAN single point, 3 runs (18 atoms, 180 k-points, spin-polarised, light settings): 34 to 60 s each on 16 vCPUs (AMD EPYC), summing to 2.2 min.", "r²SCAN relaxation, 2 runs (9 atoms, 275 k-points, spin-polarised, 6 steps): 18 s each on 16 vCPUs (AMD EPYC).", "r²SCAN single point with band energies (9 atoms, 396 k-points, bands at 132 k-points): 12 s on 16 vCPUs (AMD EPYC).", "r²SCAN single point with density of states (9 atoms, 128 k-points, 1,024-point k-mesh for the density of states): 16 s on 4 vCPUs (AMD EPYC).", "r²SCAN+SOC single point with density of states (9 atoms, 128 k-points, 1,024-point k-mesh for the density of states): 25 s on 16 vCPUs (AMD EPYC).", "Together these used 72 vCPU-minutes."]}}